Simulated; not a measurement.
{"formula": "Ag2HgGeSe2S2", "space_group": "Fmm2", "property": "infrared spectrum", "method": {"name": "r²SCAN+rVV10, from the harmonic vibrations at Γ and the Born charges, with the response to a field in r²SCAN", "program": "dft", "known_error": "In our tests of r²SCAN on 200 measured infrared and Raman lines of 41 crystals, half of the frequencies were within 1.6% and nine in ten within 7%, soft ones worst, but no intensity was compared with a measurement."}, "notes": ["By symmetry, the optical modes are 3A2, seen in Raman spectra alone; and 6A1 + 6B1 + 6B2, seen in both Raman and infrared spectra.", "The lines are at their harmonic, transverse frequencies, and a negative one is imaginary. Stability away from Γ wasn't calculated. Intensities are areas, averaged over directions and for a mole of the formula as it's written. A relative one has the largest as 100, and is null where symmetry forbids the line. Brackets give the direction of the field that is absorbed. Only the main shares of the kinetic energy are given. A line with no motion named may still stretch bonds.", "The remaining notes are on the crystal's structure and ground state.", "The ground state's two gaps alone don't show whether spin–orbit coupling has inverted the bands.", "r²SCAN+rVV10 puts Cu's and Ag's filled d levels too high, so such a compound's gap is typically 0.6 to 1.1 eV too narrow, and can close."], "caution": "Some of these results are doubtful; see the notes after them.", "values": {"infrared_active_lines": 18, "strongest_line_cm-1": null}, "structure": {"cell": {"a": 8.003, "b": 8.258, "c": 11.81}, "sites": [["Ag", "8b", 0.25, 0.25, 0], ["Hg", "4a", 0, 0, 0.2383], ["Ge", "4a", 0, 0, 0.7311], ["Se", "8c", 0, 0.2259, 0.855], ["S", "8d", 0.2241, 0, 0.6176]], "relaxed_in": "r²SCAN+rVV10", "starting_structure": "a calculated one from the Open Quantum Materials Database"}, "ground_state": {"method": "r²SCAN+rVV10", "program": "dft", "energy_above_hull_meV_per_atom": 28, "magnetic_order": "none"}, "notes_on_the_results": {"notes": ["In r²SCAN+rVV10 the least direct gap is only 0.20 eV, which is too small for us to rely on the response to a field. So the spectrum's numbers are only as calculated, and none but the number of lines counts as a value.", "The Born charges, as means over directions and each element's atoms, are 1.24 for Ag, 2.79 for Hg, 2.88 for Ge, −1.85 for Se and −2.23 for S.", "The lowest frequency is too near zero to tell whether the crystal would distort, since for such a vibration a real one under 20 cm⁻¹ can't be told from an imaginary one.", "The highest longitudinal wave lies at 371 cm⁻¹.", "Spin–orbit coupling may invert the bands, and these values, which leave it out, could then be far off."]}, "run_times": {"this_property": ["r²SCAN+rVV10 finite-difference Γ-point phonons with their ground state, 2 runs (8 atoms): 2.0 min (200 k-points) and 12 min (768 k-points) on 16 vCPUs.", "r²SCAN DFPT permittivity and Born charges with their ground state (8 atoms, 200 k-points, further k-points of its own for the field's response): 63 s on 16 vCPUs (AMD EPYC).", "Together these used 4.1 vCPU-hours."]}}